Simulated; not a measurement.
{"formula": "Sn2Se2S", "space_group": "Cmc2_1", "property": "relaxed structure and formation energy", "method": {"name": "r²SCAN+rVV10", "program": "dft"}, "notes": ["A learned potential took the relaxation's first steps, and DFT finished it. No distortion of lower symmetry was looked for, except any that an order of spins or orbitals brings, so the crystal may be unstable against one.", "The values with spin–orbit coupling rest on a further run, with no atom moved. All the others leave it out.", "The hull is built from a list of measured and predicted phases of these elements, in the same method. Most of those were relaxed by a learned potential and then loosely by DFT, which in a few left the potential's cell as it was.", "The states at the Fermi level are averaged over about 0.1 eV.", "A label such as Sn1 counts that element's sites, in the structure's order.", "The formation energy is relative to grey Sn, trigonal Se and orthorhombic S₈.", "Our list of phases has no other structure of this formula, so none was compared."], "caution": "Some of these results are doubtful; see the notes after them.", "values": {"formation_energy_eV_per_atom": -0.357, "energy_above_hull_meV_per_atom": 124, "cohesive_energy_eV_per_atom": 3.44, "band_gap_eV": 0.0, "states_at_fermi_level_per_eV_per_atom": 0.46, "unenhanced_sommerfeld_coefficient_mJ_per_K2_per_mol_of_atoms": 1.08, "density_g_per_cm3": 5.71, "volume_Å3_per_atom": 24.87, "magnetic_order": "none", "formation_energy_with_spin_orbit_eV_per_atom": -0.35, "band_gap_with_spin_orbit_eV": 0.0, "states_at_fermi_level_with_spin_orbit_per_eV_per_atom": 0.46, "dimensions_of_bonding": 3, "is_polar": false, "nearest_neighbours_Å": {"Sn–S": 2.7, "Sn–Se": 2.76}, "neighbours": {"Sn1": "4 Se (2 at 2.77 and 2 at 3.15 Å) and 2 S at 2.77 and 2.80 Å [SnSe₄S₂ octahedron, uneven bonds, angles 79 to 96°]", "Sn2": "2 S at 2.70 Å and 4 Se (2 at 2.76 and 2 at 3.03 Å) [SnS₂Se₄ octahedron, angles 82 to 95°]", "Se1": "6 Sn (2 at 2.76, 2 at 3.03 and 2 at 3.15 Å)", "Se2": "2 Sn at 2.77 Å and 2 Se at 2.81 Å", "S": "4 Sn (2 at 2.70, 1 at 2.77 and 1 at 2.80 Å)"}, "shortest_distances_of_other_pairs_Å": {"Sn–Sn": 3.99}, "lowest_mixture_of_other_formulas": [{"formula": "SnSe", "space_group": "Pnma", "share_of_atoms": 0.4, "formation_energy_eV_per_atom": -0.478, "structure_is_from": "the Materials Project"}, {"formula": "SnS2", "space_group": "P-3m1", "share_of_atoms": 0.3, "formation_energy_eV_per_atom": -0.521, "structure_is_from": "the Materials Project"}, {"formula": "SnSe2", "space_group": "P-3m1", "share_of_atoms": 0.3, "formation_energy_eV_per_atom": -0.443, "structure_is_from": "the Materials Project"}], "energy_above_that_mixture_meV_per_atom": 124}, "structure": {"cell": {"a": 3.988, "b": 22.646, "c": 5.509}, "sites": [["Sn", "4a", 0, 0.097, 0], ["Sn", "4a", 0, 0.3052, 0.0019], ["Se", "4a", 0, 0.2956, 0.502], ["Se", "4a", 0, 0.4878, 0.4974], ["S", "4a", 0, 0.1145, 0.5023]], "relaxed_in": "r²SCAN+rVV10", "before_relaxation": {"source": "a calculated one from the Alexandria database", "space_group": "Cmc2_1", "cell": {"a": 4.106, "b": 22.614, "c": 5.591}, "sites": [["Sn", "4a", 0, 0.0992, 0], ["Sn", "4a", 0, 0.3053, 0.0046], ["Se", "4a", 0, 0.2963, 0.5048], ["Se", "4a", 0, 0.4865, 0.4955], ["S", "4a", 0, 0.1161, 0.5053]]}}, "notes_on_the_results": {"notes": ["In a separate calculation of its elastic constants at 0 K, a strain lowered the structure's energy, so it came out mechanically unstable. These values are for it undistorted.", "The crystal's structure is within 0.1 Å of space group Cmcm.", "Through its 4 Se and 2 S, Sn1 shares edges with 7 Sn, and corners with 4 Sn (Sn–S/Se–Sn 164 to 178°). Through its 4 Se and 2 S, Sn2 shares edges with 11 Sn, and corners with 4 Sn (Sn–Se–Sn 171 to 178°).", "No lower state came from starting with parallel or opposed spins."], "on_the_method": {"known_error": "On compounds with a large volume per atom in our tests, it missed measured formation enthalpies by 0.06 eV per atom and volumes by 1.7% on average. Its competing phases and elements may have used any of our builds. Put on one zero, their energies agreed within 0.13 meV per atom in nine of ten, but about one magnetic run in fifty ended in another state."}}, "run_times": {"relaxation_and_ground_state": ["The learned potential PET-MAD, first guess at the structure, which DFT may not use (10 atoms): 17 s on 4 vCPUs (AMD EPYC).", "r²SCAN+rVV10 single point, 4 runs (10 atoms): from 16 s (189 k-points, light settings) to 27 s (40 k-points, spin-polarised) on 4 vCPUs (AMD EPYC), summing to 78 s.", "r²SCAN+rVV10 single point, 7 runs (spin-polarised, light settings): from 12 s (10 atoms, 189 k-points) to 34 s (20 atoms, 100 k-points) on 16 vCPUs (AMD EPYC), summing to 2.0 min.", "r²SCAN+rVV10 relaxation, 2 runs (10 atoms): 29 s (400 k-points, 6 steps) and 30 s (189 k-points, 10 steps) on 16 vCPUs (AMD EPYC).", "r²SCAN+rVV10 single point with band energies (10 atoms, 200 k-points, bands at 186 k-points): 14 s on 16 vCPUs (AMD EPYC).", "r²SCAN+rVV10 single point with density of states (10 atoms, 100 k-points, 800-point k-mesh for the density of states): 14 s on 16 vCPUs (AMD EPYC).", "r²SCAN+rVV10+SOC single point with density of states (10 atoms, 100 k-points, 800-point k-mesh for the density of states): 48 s on 16 vCPUs (AMD EPYC).", "Together these used 75 vCPU-minutes."]}}